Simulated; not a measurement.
{"formula": "Ag4Bi2O5", "space_group": "Pnna", "property": "quasiparticle band gap", "method": {"name": "G₀W₀ from r²SCAN with the DFT code's correction for the incomplete basis, without phonons or spin–orbit coupling, but for the values that name the coupling", "program": "The DFT code, with the basis correction from", "known_error": "In our tests on 29 compounds of Ag, G₀W₀ from r²SCAN with the basis correction and the self-energy's diagonal alone missed 16 measured band gaps by 0.2 eV on average (by 7% in the median) and by 0.4 at worst, and was too wide in 4 and too narrow in 12. It lay from 0.27 eV below to 0.70 eV above the 13 measured optical gaps, which excitons can lower, and differed from them by 9% in the median. Spin–orbit coupling was included in those tests. In our tests on nine simple compounds of Tl, Pb or Bi, with an extrapolated basis, G₀W₀ from r²SCAN was 0.3 eV too wide on average with spin–orbit coupling."}, "notes": ["For the gap with spin–orbit coupling, each band edge is moved as the coupling moves it in r²SCAN.", "Excitons absorb light below this gap: by some tens of meV in a covalent semiconductor, by up to several tenths of an eV in an oxide, and by 1 to 4 eV where molecular ions or separate groups, such as NO₂⁻ or VO₄³⁻, hold them.", "Coordinates of k are in the reciprocal axes of the conventional cell."], "values": {"band_gap_eV": 2.97, "gap_type": "indirect", "valence_top_at": "zone-boundary point k = (0, 0.5, 0.5)", "conduction_bottom_at": "near k = (0.5, 0.36, 0.5)", "least_direct_gap_eV": 3.06, "least_direct_gap_at": "near k = (0.22, 0.4, 0.5)", "numerical_error_eV": 0.25, "quasiparticle_weight_at_valence_top": 0.74, "quasiparticle_weight_at_conduction_bottom": 0.78, "gap_between_the_same_states_in_r²SCAN_eV": 2.03, "gap_between_the_same_states_with_bare_exchange_eV": 9.5, "band_gap_with_spin_orbit_eV": 2.88, "gap_type_with_spin_orbit": "indirect, but nearly direct", "least_direct_gap_with_spin_orbit_eV": 2.93}, "structure": {"cell": {"a": 14.286, "b": 5.836, "c": 8.73}, "sites": [["Ag", "4c", 0.25, 0, 0.0632], ["Ag", "4d", 0.748, 0.25, 0.25], ["Ag", "8e", 0.0795, 0.511, 0.6427], ["Bi", "8e", 0.1114, 0.5039, 0.0845], ["O", "4c", 0.25, 0, 0.563], ["O", "8e", 0.0444, 0.0536, 0.6271], ["O", "8e", 0.115, 0.6359, 0.4185]], "relaxed_in": "r²SCAN", "starting_structure": "a measured one from the Crystallography Open Database"}, "ground_state": {"method": "r²SCAN", "program": "dft", "energy_above_hull_meV_per_atom": 6, "band_gap_eV": 2.03, "band_gap_with_spin_orbit_eV": 1.94, "magnetic_order": "none"}, "notes_on_the_results": {"notes": ["At their nearest, the two edges' k-points lie 0.27 Å⁻¹ apart.", "On 8 k-points, with the screening and the empty bands cut off at 100 eV, G₀W₀'s gap is an unconverged 2.64 eV between the final edge states. Extrapolating the mesh, from 4 and 8 points, changes that by 0.00 eV. The DFT code's own correction for the incomplete basis, taken from two further runs on that finer mesh, one without it and one with it and with the program's own choice of bands and screening cutoff, changes it by +0.33 eV. An edge lies between the mesh's points, where the correction is interpolated. The numerical error is about ±0.25 eV, mostly from the basis. The basis's share of that error isn't measured for this crystal, but is taken as 40% of the correction, and at least 0.25 eV.", "The compact d levels of Ag converge very slowly with the basis in GW, so where they form a band edge, the gap rests on the DFT code's correction for that basis, and may be off by a few tenths of an eV.", "As is usual, this G₀W₀ takes only the self-energy's diagonal, and linearises the quasiparticle equation. The weights Z are from the runs without the basis correction.", "The DFT code gives the quasiparticle levels and their correction for the basis, and our own scripts extrapolate them in k-points and interpolate them onto a denser mesh of k-points."]}, "run_times": {"this_property": ["G₀W₀@r²SCAN quasiparticle energies with their ground state (44 atoms, 4 k-points, 1,925 bands, 100 eV screening cutoff): 65 s on 16 vCPUs (Intel Xeon).", "G₀W₀@r²SCAN quasiparticle energies with their ground state (44 atoms, 8 k-points, 1,925 bands, 100 eV screening cutoff): 2.0 min on 60 vCPUs (AMD EPYC).", "r²SCAN single point with band energies, 2 runs (44 atoms, 12 k-points): 27 s (bands at 2 k-points) and 46 s (bands at 3 k-points) on 4 vCPUs (Intel Xeon).", "G₀W₀@r²SCAN quasiparticle energies without the basis correction, with their ground state (44 atoms, 8 k-points, 1,925 bands, 100 eV screening cutoff): 82 s on 16 vCPUs (Intel Xeon).", "G₀W₀@r²SCAN quasiparticle energies with the basis correction, with their ground state (44 atoms, 8 k-points, 1,256 bands, 101 eV screening cutoff): 67 s on 16 vCPUs (Intel Xeon).", "r²SCAN+SOC single point with band energies (44 atoms, 12 k-points, with a search for the band edges over many further k-points): 5 s on one H100 GPU.", "Together these used 3.0 vCPU-hours and 5 s of an H100."]}}